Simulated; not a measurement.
{"formula": "CrMnAlC", "space_group": "P-3m1", "property": "magnetic ground state among collinear orders", "method": {"name": "r²SCAN", "program": "dft", "known_error": "On metals of V to Ni other than oxides and halides in our tests, it told rightly whether a magnet has a net moment or is an antiferromagnet in 82 of 96, made strong magnets' net moments 14% too large on average, and gave moments to 13 of 22 that have no magnetic order. Its competing phases and elements may have used any of our builds. Put on one zero, their energies agreed within 0.13 meV per atom in nine of ten, but about one magnetic run in fifty ended in another state."}, "notes": ["The moments are spins alone, and a site's is that within a sphere whose radius is about 0.4 of its atom's shortest bond.", "A label such as C1 counts that element's sites, in the structure's order.", "Moments that are too large can reverse the polarisation's sign, as they do in iron.", "r²SCAN puts the magnetic metals Cr, Fe and Co too low in energy beside many of their compounds, so one that has been made can seem unstable, most of all where that element is among its competing phases.", "In our tests r²SCAN made most magnetic metals' net moments too large, a few by over half. A weak moment can be several times too large, and even a large one may not be real."], "caution": "Some of these results are doubtful; see the notes after them.", "structure": {"cell": {"a": 2.84, "c": 12.664}, "sites": [["Cr", "2d", "1/3", "2/3", 0.0844], ["Mn", "2d", "1/3", "2/3", 0.4134], ["Al", "2d", "1/3", "2/3", 0.7539], ["C", "1a", 0, 0, 0], ["C", "1b", 0, 0, 0.5]], "relaxed_in": "r²SCAN", "starting_structure": "a calculated one, made by putting other elements into a structure from the Materials Project or the Crystallography Open Database and relaxing it with the learned potential PET-OMat"}, "values": {"magnetic_order": "ferromagnetic", "kind_of_order_is_decided_in_this_method": false, "net_moment_μB_per_formula_unit": 2.61, "magnetisation_T": 0.69, "site_moments_μB": {"Cr": [0.61, -0.05], "Mn": [2.33, 2.28], "Al": -0.06, "C1": -0.04, "C2": -0.25}, "spin_polarisation_at_fermi_level_percent": -32, "list_of_orders": [{"order": "parallel spins with other moments on Cr", "energy_meV_per_magnetic_atom": -0.2}, {"order": "parallel spins", "energy_meV_per_magnetic_atom": 0}, {"order": "another order (0.1 μB on Cr)", "energy_meV_per_magnetic_atom": 0.7}, {"order": "spins opposed in all of the Cr–Cr pairs at 2.69 Å, none of the Mn–Mn pairs at 2.74 Å and all of the Cr–Cr pairs at 3.91 Å", "energy_meV_per_magnetic_atom": 0.7}]}, "ground_state": {"method": "r²SCAN", "program": "dft", "energy_above_hull_meV_per_atom": 16}, "notes_on_the_results": {"notes": ["By their coarse meshes of k-points, the list's energies can be several meV off.", "The polarisation is averaged over about 0.1 eV, and is negative since it favours the minority spin.", "The magnetic order is undecided, since the lowest states are too close to rank with confidence. One of them has opposed spins and no net moment, and the values are for another.", "This is the lowest state found from 24 collinear starts. The list's distances and energies, per magnetic atom, are from rougher runs with fewer k-points, on the structure relaxed from parallel spins. With the two compared states relaxed and with the full k-points, the best other state (spins opposed in all of the Cr–Cr pairs at 2.69 Å, none of Mn–Mn at 2.74 Å and all of Cr–Cr at 3.91 Å) lies 0.5 meV per magnetic atom higher. The list leaves out further states, from +44 up. The atoms that count as magnetic here are half of the Cr and all of the Mn."]}}